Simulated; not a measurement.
{"material": "amorphous Ge₄₂Te₅₈", "family": "infrared chalcogenide glasses", "design": {"base": "Ge", "second": "Te", "second_percent": 58, "third": null, "third_percent": 0, "fourth": null, "fourth_percent": 0}, "nominal_atomic_percent": {"Ge": 42.0, "Te": 58.0}, "method": "One cell of this glass, which learned potentials quenched from the melt and DFT then relaxed. One cell's values scatter about the glass's. The melts were cooled under a load, which was chosen to bring six trial glasses near their measured densities. So fast a quench leaves more disorder than a real glass has, and the composition may really crystallise or unmix. VASP then calculated the cells in r²SCAN+rVV10 at one k-point, without spin. A cell counts as relaxed if no force is over 0.15 eV/Å. A learned potential proposes how the ions follow a strain or a field, and directions in which it slides are pinned. That can leave one cell's modulus a fifth too high. The moduli are Voigt's averages, an upper bound. Neighbours are counted within 0.4 Å of the sum of their covalent radii but not across four-membered rings, and their means are over the atoms. The mean bond length averages each kind of bond's median. The formation energy is from the elements' crystals and molecules, whose runs had their own cutoff and k-meshes, with no correction. The electrons' responses are plain r²SCAN's. The spectrum is of independent electrons on a finer mesh, with the empty bands raised by HSE06's shift. Tauc's line is fitted where α is 100,000 to 400,000 per cm. The index is at 1550 nm, from that spectrum alone. The index leaves out the defects' absorption, below the Tauc gap or under 0.25 eV in r²SCAN. A nearly gapless cell's index can be a fifth from the others'.", "check_against_measurements": {"summary": "Against measurements on chalcogenide films and glasses, this method's mean error, and its root-mean-square error in a change, were: density 3% low and 4% (32 cases, and 1 with no value); Young's modulus 14% low and 20% (32 cases); index 7% high and 11% (18 cases); dielectric constant κ 4% high and 24% (8 cases, and 2 with no value); Tauc gap 22% low and 29% (27 cases). Over amorphous materials of all sorts, they were 1% high and 2% for 50 bond lengths, and 1% high and 13% for 53 coordination numbers. Between like materials the Tauc gap did no better than predicting no change. There were too few cases to judge dielectric constant κ. No formation energy or thermal conductivity was compared.", "properties": {"density": {"bar": "met", "least_change_taken_as_resolved": "10%"}, "Young's modulus": {"bar": "missed, with an error in a change of 20%, against a bar of 13% and 44% for predicting no change", "least_change_taken_as_resolved": "22%"}, "refractive index": {"bar": "missed, with an error in a change of 11%, against a bar of 3.5% and 22% for predicting no change", "least_change_taken_as_resolved": "13%"}, "mean bond length": {"bar": "missed, with an error in a change of 2.7% among films, against a bar of 2% and 22% for predicting no change", "least_change_taken_as_resolved": "4%"}, "mean coordination number": {"bar": "missed, with an error in a change of 13% (15% among films), against a bar of 10% and 69% for predicting no change", "least_change_taken_as_resolved": "17%"}}, "failed": {"Tauc gap, between like materials": "an error in a change of 29%, against a bar of 9% and 24% for predicting no change"}}, "atoms_in_the_cell": {"Ge": 42, "Te": 58}, "density_g_per_cm3": 5.578, "youngs_modulus_gpa": 31.06, "mean_coordination": 2.78, "mean_bond_length_angstrom": 2.713, "formation_energy_ev_per_atom": 0.036, "refractive_index": 4.804, "bulk_modulus_gpa": 20.634, "shear_modulus_gpa": 12.433, "hse06_gap_between_levels_at_gamma_ev": 0.336, "failures": ["It gave no response to a field. Its gap in r²SCAN is under 0.25 eV, which is too narrow for a finite field."], "structure_from_the_learned_potential": {"cubic_cell_side_angstrom": 14.562, "positions_angstrom": {"Ge": [[7.709, 11.453, 2.875], [12.275, 3.757, 9.481], [10.494, 11.214, 9.772], [14.334, 10.606, 5.429], [13.883, 10.527, 11.977], [1.241, 8.13, 2.72], [10.003, 2.185, 1.762], [1.16, 4.974, 9.521], [13.804, 13.08, 5.575], [2.742, 8.991, 13.875], [8.805, 6.255, 5.943], [7.33, 12.426, 6.914], [7.311, 1.674, 9.238], [10.94, 11.314, 5.917], [11.97, 7.709, 12.409], [2.858, 10.164, 10.336], [10.788, 0.211, 7.575], [10.534, 11.321, 13.34], [4.299, 9.526, 8.281], [3.893, 3.25, 7.863], [2.884, 5.656, 0.138], [4.041, 13.849, 9.261], [0.14, 1.755, 3.71], [1.48, 2.141, 0.263], [0.762, 7.548, 6.812], [9.421, 4.627, 2.473], [5.02, 3.184, 1.893], [3.83, 6.398, 10.871], [10.639, 4.573, 13.231], [12.428, 7.604, 4.046], [4.224, 13.054, 12.989], [3.231, 0.092, 5.262], [8.053, 8.021, 4.414], [0.317, 1.716, 7.39], [6.95, 5.7, 9.006], [9.957, 4.211, 8.935], [7.851, 1.344, 0.782], [9.699, 8.099, 0.758], [3.003, 11.613, 2.216], [11.025, 0.423, 3.31], [1.775, 13.071, 12.974], [10.27, 0.778, 11.481]], "Te": [[2.144, 9.704, 5.965], [10.696, 4.887, 4.852], [5.209, 0.684, 7.24], [4.648, 10.585, 12.288], [9.413, 13.76, 5.008], [14.303, 3.374, 1.761], [2.913, 6.126, 7.772], [9.769, 9.75, 3.542], [11.393, 5.942, 1.118], [9.243, 7.412, 12.489], [3.774, 8.983, 2.192], [1.434, 8.255, 11.361], [5.219, 3.887, 10.137], [4.817, 6.863, 13.494], [8.64, 10.172, 11.903], [8.977, 10.272, 7.468], [8.894, 13.912, 9.419], [7.324, 6.866, 2.149], [12.379, 9.127, 10.143], [12.444, 12.542, 7.998], [5.803, 8.572, 5.648], [5.23, 12.418, 0.782], [12.507, 1.656, 5.13], [8.83, 2.681, 7.19], [7.906, 14.164, 13.334], [3.537, 5.153, 2.581], [5.274, 0.405, 11.574], [8.822, 3.296, 11.121], [2.061, 2.612, 5.298], [0.203, 0.544, 13.192], [13.785, 4.651, 7.592], [0.658, 7.064, 0.332], [12.569, 1.214, 9.703], [6.461, 0.201, 2.751], [12.054, 12.81, 11.929], [3.483, 1.055, 1.554], [5.792, 11.709, 9.031], [12.55, 8.908, 6.482], [5.755, 11.342, 4.895], [12.876, 5.017, 11.697], [1.445, 13.626, 7.042], [12.528, 13.46, 1.789], [0.594, 13.887, 2.887], [12.06, 9.615, 14.482], [1.958, 2.264, 9.466], [6.299, 5.507, 6.348], [1.113, 12.244, 10.546], [2.389, 3.771, 13.049], [5.899, 7.997, 10.015], [1.098, 11.292, 0.159], [6.62, 9.529, 1.148], [6.608, 3.46, 14.399], [0.321, 6.267, 4.399], [9.814, 6.801, 8.313], [6.501, 2.722, 4.002], [11.392, 2.129, 14.105], [13.853, 9.91, 2.913], [9.566, 12.741, 0.736]]}}, "structure_relaxed_by_dft": {"cubic_cell_side_angstrom": 14.599, "positions_angstrom": {"Ge": [[7.674, 11.5, 2.897], [12.341, 3.687, 9.565], [10.484, 11.198, 9.835], [14.372, 10.726, 5.389], [13.938, 10.516, 11.937], [1.271, 8.162, 2.797], [9.917, 2.193, 1.839], [1.196, 5.068, 9.541], [13.794, 13.217, 5.642], [2.708, 9.037, 13.848], [8.892, 6.263, 5.95], [7.398, 12.41, 6.942], [7.343, 1.676, 9.389], [10.906, 11.274, 5.971], [12.134, 7.616, 12.43], [2.787, 10.212, 10.262], [10.8, 0.166, 7.64], [10.559, 11.312, 13.33], [4.325, 9.533, 8.245], [3.881, 3.206, 7.895], [2.936, 5.758, 0.164], [4.028, 13.831, 9.275], [0.172, 1.816, 3.794], [1.495, 2.178, 0.288], [0.755, 7.633, 6.767], [9.472, 4.648, 2.485], [4.991, 3.184, 1.959], [3.763, 6.431, 10.874], [10.702, 4.594, 13.299], [12.402, 7.666, 4.016], [4.175, 13.137, 12.935], [3.216, 0.16, 5.322], [8.09, 7.998, 4.377], [0.286, 1.756, 7.462], [6.979, 5.698, 9.021], [10.016, 4.186, 9.041], [7.814, 1.373, 0.771], [9.769, 8.042, 0.677], [3.045, 11.703, 2.123], [11.024, 0.485, 3.401], [1.72, 13.169, 12.966], [10.343, 0.669, 11.563]], "Te": [[2.138, 9.764, 5.95], [10.723, 4.774, 4.861], [5.192, 0.722, 7.303], [4.571, 10.654, 12.199], [9.321, 13.871, 5.053], [14.312, 3.373, 1.79], [2.868, 6.25, 7.699], [9.75, 9.851, 3.598], [11.485, 5.913, 1.092], [9.361, 7.294, 12.549], [3.913, 9.068, 2.156], [1.38, 8.268, 11.344], [5.248, 3.914, 10.133], [4.837, 6.923, 13.428], [8.641, 10.119, 11.939], [8.983, 10.25, 7.56], [8.913, 13.956, 9.506], [7.482, 6.755, 2.09], [12.389, 9.115, 10.152], [12.416, 12.524, 8.042], [5.843, 8.507, 5.664], [5.251, 12.511, 0.631], [12.543, 1.787, 5.176], [8.871, 2.651, 7.284], [8.065, 14.246, 13.327], [3.553, 5.212, 2.62], [5.276, 0.41, 11.504], [8.815, 3.286, 11.206], [2.099, 2.711, 5.379], [0.219, 0.666, 13.154], [13.784, 4.746, 7.7], [0.677, 7.121, 0.369], [12.681, 1.114, 9.584], [6.494, 0.095, 2.714], [12.123, 12.829, 11.944], [3.464, 1.029, 1.626], [5.831, 11.744, 9.044], [12.58, 9.023, 6.48], [5.794, 11.305, 4.972], [13.067, 4.632, 11.876], [1.399, 13.738, 7.128], [12.572, 13.626, 1.791], [0.559, 13.939, 2.993], [12.157, 9.6, 14.397], [1.907, 2.348, 9.546], [6.376, 5.432, 6.348], [1.09, 12.35, 10.507], [2.427, 3.838, 13.139], [5.876, 8.028, 10.029], [1.097, 11.354, 0.134], [6.647, 9.542, 1.156], [6.501, 3.438, 14.401], [0.203, 6.26, 4.409], [9.97, 6.751, 8.304], [6.547, 2.641, 4.0], [11.337, 2.173, 14.232], [13.842, 9.918, 2.904], [9.635, 12.795, 0.681]]}}, "run_times": ["melt and quench on a learned NEP in LAMMPS, and an anneal on PET-MAD-S 1.6, 6 runs (100 atoms): 656 to 902 s each on 4 vCPUs (Intel Xeon).", "r²SCAN+rVV10 relaxation in VASP, 6 runs (100 atoms): 395 to 958 s each on 16 vCPUs (AMD EPYC, Intel Xeon).", "r²SCAN response to a field in VASP (100 atoms): 2,610 s on 16 vCPUs (AMD EPYC).", "r²SCAN+rVV10 force constants in VASP (100 atoms): 658 s on 16 vCPUs (Intel Xeon).", "r²SCAN+rVV10 elastic constants in VASP, 6 runs (100 atoms): 773 to 1,177 s each on 16 vCPUs (AMD EPYC, Intel Xeon).", "HSE06 levels in VASP, 4 runs (100 atoms): 123 to 243 s each on 16 vCPUs (AMD EPYC, Intel Xeon).", "r²SCAN optical spectrum in VASP, 4 runs (100 atoms): 327 to 457 s each on 16 vCPUs (AMD EPYC, Intel Xeon).", "r²SCAN response to a field in VASP, with no result, 3 runs: 69 to 143 s each on 16 vCPUs (AMD EPYC, Intel Xeon)."]}